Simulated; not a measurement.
{"subject": "Segregation of O to the coincidence interface of Rh(111) with O-terminated α-quartz SiO2(0001)", "series": ["Guests at the coincidence interface of Rh(111) with O-terminated α-quartz SiO2(0001), in which the guest changes", "O at the interfaces of Rh (fcc), in which the other material or the faces that meet changes"], "method": "Plane-wave PAW r²SCAN, at a cutoff of 540 eV, with no spin–orbit coupling, zero-point energy or entropy. The periodic cell has 160 sites and one guest for every 0.81 nm² of the interface, 9.7 Å from its images. Its size is fixed, and its second interface, whose atoms are held, is 14.8 Å away across the Rh. The learned potential PET-MAD proposed forms at the interface from 100 starts. r²SCAN relaxed 6 of those forms, mostly the likeliest to be lowest. The perfect crystal, in a cell of 108 sites, was searched likewise. The starts had the guest both on sites and in holes, and an atom that it replaces goes to the perfect crystal. A guest beside a vacancy wasn't tried, and a large one may lie lower there. Nor was it tried on the sites of the SiO2 or inside that, where it may lie lower. Relaxations ran to 0.015 eV/Å, looser than the program's default, on 6 k-points with a Gaussian smearing of 0.25 eV. Each energy is a single point on 28 k-points, at a smearing of 0.15 eV, with a search for lower electronic states, extrapolated to no smearing. In those the program solves a few k-points and interpolates to the rest, which isn't its default, and the search's trials take a coarser mesh. The other cells' meshes are about as dense. The other methods are such single points on r²SCAN's lowest structures, scaled to their own volume of Rh: PBEsol (510 eV, lengths × 0.9943) and RPBE (510 eV, lengths × 1.0142). Neighbours are an element's atoms up to 1.25 times as far as its nearest. A segregation energy is a form's energy less that of the guest's lowest form in the perfect crystal, so a negative one means that the interface binds it. Whether the guest would dissolve or precipitate isn't tested.", "known_errors": "In our tests on 6 cases at interfaces, twice the area moved the lowest segregation energy by 0.04 eV on average (8% of the mean size, and at most 0.11 eV), and the change in the work of separation by 0.07 eV on average (8% of the mean size, and at most 0.18 eV). Harder searches on other potentials found a form over 0.05 eV lower, in the bulk or at the interface, in none of 20 random cases, and on the faces in 4 of 20. None of those tests had a compound wire or SiO2. ", "lab_check": "Too few measurements could be compared to pass or fail our segregation energies at interfaces. Against the only one, a loosely measured enthalpy at Al's interface with Al₂O₃, r²SCAN bound the guest too weakly, by 57% of the measured size.", "clean_interface": {"method": "r²SCAN", "surface_cells_of_wire_and_partner": [13, 4], "angle_between_their_shortest_lattice_vectors_deg": 13.9, "wire_strain_percent": 0, "partner_principal_strains_percent": [-1.5, -1.5], "wire_thickness_A": 14.8, "partner_thickness_A": 11.1, "wire_atoms_in_a_full_layer": 13, "wire_atoms_added_at_the_interface": 1, "wires_outer_layers": [{"atoms": 1, "spacing_from_the_partners_first_layer_A": -0.61}, {"atoms": 13, "spacing_from_the_partners_first_layer_A": 1.71}], "pairs_across_the_interface": {"Rh-O": {"shortest_A": 1.97, "within_2.5_A": {"pairs_per_nm2": 20.9, "mean_A": 2.13}}, "Rh-Si": {"shortest_A": 2.73, "within_3.04_A": {"pairs_per_nm2": 3.7, "mean_A": 2.9}}}, "parted_face": "The faces keep the interface's own arrangement or number of atoms, so they aren't both perfect.", "work_of_adhesion_against_a_perfect_face_J_m2": 3.69, "work_of_parting_one_layer_within_the_wire_J_m2": 4.72, "bonds_that_the_partners_bare_face_formed_A": {"O-O": [1.61, 1.61, 1.61, 1.61]}, "found_by": "learned potentials' searches over translations and the number of the wire's atoms, with the lowest forms relaxed in r²SCAN. The orientation and termination were chosen, and the interface was kept sharp."}, "in_the_perfect_crystal": [{"form": "interstitial", "r²SCAN": {"nearest_site_of_the_clean_cell_A": 1.64, "guest_to_neighbours_A": {"Rh": [1.91, 1.91, 1.91, 1.91]}, "guest_Voronoi_volume_A3": 10.2, "largest_move_of_the_host_A": 0.26, "guest_Bader_charge_e": -0.87}}, {"form": "in place of Rh", "r²SCAN": {"site_without_the_guest": {"neighbours": "12 Rh at a mean 2.69 Å", "Voronoi_volume_A3": 13.7}, "guest_off_that_site_A": 1.05, "guest_to_neighbours_A": {"Rh": [1.97, 1.97, 1.97]}, "guest_Voronoi_volume_A3": 12.9, "largest_move_of_the_host_A": 0.07, "guest_Bader_charge_e": -0.8, "above_the_lowest_eV": 0.29}}], "at_the_interface": [{"form": "interstitial, on the plane", "such_places_per_nm2": 1.23, "r²SCAN": {"nearest_site_of_the_clean_cell_A": 1.69, "guest_to_neighbours_A": {"Rh": [1.89, 1.95, 1.96], "O": [2.46, 2.89, 2.9, 2.95, 3.03, 3.07]}, "guest_Voronoi_volume_A3": 11.7, "largest_move_of_the_host_A": 0.89, "guest_Bader_charge_e": -0.76, "segregation_energy_eV": -2.04}}, {"form": "interstitial, 0.1 Å from the plane, towards the SiO2", "such_places_per_nm2": 1.23, "r²SCAN": {"nearest_site_of_the_clean_cell_A": 1.81, "guest_to_neighbours_A": {"Rh": [1.91, 1.94, 1.96], "O": [2.6, 2.62, 2.75, 3.12]}, "guest_Voronoi_volume_A3": 13.0, "largest_move_of_the_host_A": 0.21, "guest_Bader_charge_e": -0.76, "segregation_energy_eV": -1.99}}, {"form": "off its site, on the plane, with one Rh site left empty 1.6 Å away", "such_places_per_nm2": 1.23, "r²SCAN": {"site_without_the_guest": {"neighbours": "1 O at a mean 2.17 Å and 9 Rh at a mean 2.66 Å", "Voronoi_volume_A3": 13.6}, "guest_off_that_site_A": 1.57, "guest_to_neighbours_A": {"Rh": [1.82, 1.89]}, "guest_Voronoi_volume_A3": 14.5, "largest_move_of_the_host_A": 0.86, "guest_Bader_charge_e": -0.72, "segregation_energy_eV": -1.89}}, {"form": "interstitial, on the plane", "such_places_per_nm2": 1.23, "r²SCAN": {"nearest_site_of_the_clean_cell_A": 1.69, "guest_to_neighbours_A": {"Rh": [1.9, 1.92, 1.99], "Si": [2.44], "O": [2.49, 2.5, 2.64, 2.67, 3.03]}, "guest_Voronoi_volume_A3": 10.8, "largest_move_of_the_host_A": 0.9, "guest_Bader_charge_e": -0.82, "segregation_energy_eV": -1.87}}, {"form": "interstitial, on the plane", "such_places_per_nm2": 1.23, "r²SCAN": {"nearest_site_of_the_clean_cell_A": 1.75, "guest_to_neighbours_A": {"Rh": [1.87, 1.95, 2.06], "O": [2.53, 2.6, 2.81, 2.84, 2.93, 3.12]}, "guest_Voronoi_volume_A3": 11.6, "largest_move_of_the_host_A": 0.86, "guest_Bader_charge_e": -0.77, "segregation_energy_eV": -1.76}}, {"form": "interstitial, on the plane", "such_places_per_nm2": 1.23, "r²SCAN": {"nearest_site_of_the_clean_cell_A": 1.7, "guest_to_neighbours_A": {"Rh": [1.88, 1.96, 1.98], "O": [2.49, 2.58, 2.86, 2.92, 2.96], "Si": [2.58]}, "guest_Voronoi_volume_A3": 12.1, "largest_move_of_the_host_A": 0.38, "guest_Bader_charge_e": -0.78, "segregation_energy_eV": -1.59}}], "lowest_form": {"segregation_energy_eV": {"r²SCAN": -2.04, "PBEsol": -2.29, "RPBE": -2.05}, "agreement": "The methods agree on the sign. In r²SCAN, PBEsol and RPBE the interface binds the guest. They span 0.25 eV, or 11% of the largest."}, "cohesion": {"method": "The cell is parted between its two materials by 13 Å of vacuum, with a dipole correction, and relaxed. The change in the work of separation is the guest's energy on the faces less that in its lowest form at the interface (Rice and Wang's measure), so a positive one strengthens it and a negative one embrittles it. This is ideal brittle parting, with no plasticity, and it matters only as far as the guest gathers there. r²SCAN relaxed 6 of the potential's forms on the faces. Places that would also send a loosely bound Rh atom of the face to the perfect crystal aren't counted. The two materials stay joined at the cell's second interface.", "lab_check": "This sort missed its lab check, of the sign of a guest's effect on adhesion. With the guest in the lowest form that counted on either face, r²SCAN (in some cases r²SCAN+rVV10) had the right sign in 12 of 13 cases where it lowers a measured adhesion, and in 6 of 11 where it raises one (3 of 11 before we found values on oxides' faces unsound, and stopped counting them). With the guest kept on the wire's face those were 9 of 13 and 9 of 11. Most of the measurements are loose, and a bare face can be far more reactive than a real one.", "doubts": ["The bare oxygen-rich face is far more reactive than a real one, and the lowest way of pairing its oxygens wasn't searched for.", "Some of these results are doubtful; see the notes after them."], "with_the_guest_on_the_face_of_the_wire": {"form": "added, 0.6 Å beneath the outermost plane of the face of Rh, which is only of adatoms, though open to the vacuum", "r²SCAN": {"guest_to_neighbours_A": {"Rh": [1.98, 1.98, 1.98]}, "largest_move_of_the_host_A": 0.1, "guest_Bader_charge_e": -0.79, "change_in_work_function_eV": 0.13, "segregation_energy_eV": -3.22}, "change_in_work_of_separation_eV_per_guest": {"r²SCAN": -1.18, "PBEsol": -1.25, "RPBE": -1.17}, "at_this_coverage": {"r²SCAN": {"J_m2": -0.23, "percent_of_the_clean_work": -5.9}}, "agreement": "The methods agree on the sign. In r²SCAN, PBEsol and RPBE it lowers the work of this parting, which may not be the easiest. They span 0.08 eV, or 6% of the largest."}, "with_the_guest_on_the_face_of_the_other_material": "No value is given. That parting may be the easier one.", "notes_on_the_results": {"doubts": ["In r²SCAN, on the faces, the cell without the guest is magnetic, which may be an artefact.", "So its faces are metastable, and the value of a guest that disturbs them is unsure by up to about 3.2 eV.", "The clean cell has one extra Rh atom in a pocket of the oxide, which the cut leaves as a loosely bound adatom. "]}}, "structure": {"about": "The lowest form at the interface, relaxed in r²SCAN, in Å, from the guest outwards. The interface is normal to z.", "cell": [[9.406, 2.327, 0.0], [-6.718, 6.982, 0.0], [1.248, 0.172, 25.909]], "atoms": "O 0.00 0.00 0.00; Rh -1.36 0.68 -1.12; Rh 1.48 0.62 -1.12; Rh 0.13 -1.78 -0.83; O 0.69 -1.97 1.30; O 0.97 0.70 2.63; O 2.79 0.31 0.73; O -1.64 0.51 2.39; O -2.40 -1.61 0.93; Si 2.05 1.46 1.71; O 1.54 2.57 0.65; Rh 0.07 3.05 -0.88; Rh -2.61 -1.73 -1.01; O -1.25 3.00 0.72; Si -2.89 -0.33 1.77; Rh 2.72 -1.59 1.30; Si -0.42 0.41 3.42; Rh 2.79 -1.79 -1.16; Rh 0.08 1.37 -3.25; Rh -1.25 -0.97 -3.18; Rh 1.43 -0.96 -3.25; O -3.83 0.68 0.91; Si 0.79 -3.52 1.81; Rh -2.59 2.95 -1.04; Rh -3.95 0.60 -1.05; Rh 2.78 2.92 -1.10; Rh 4.08 0.62 -1.07; Rh -1.21 -4.00 -1.03; O -0.46 -1.03 4.17; Rh -2.63 1.36 -3.24; Rh 2.77 1.38 -3.26; Rh 0.09 -3.27 -3.23; O 3.18 2.10 2.66; O 2.41 -3.45 2.27; O -0.53 1.52 4.59; O -3.70 -0.89 3.06; Rh -1.23 3.70 -3.17; O -0.01 -3.99 3.11; Rh 1.41 3.70 -3.20; O 4.76 -1.47 1.08; Rh -3.95 -0.99 -3.18; Rh -2.59 -3.29 -3.13; O -1.91 3.80 3.16; Rh 4.12 -0.97 -3.26; Rh 2.79 -3.33 -3.23; Rh 0.07 -0.18 -5.41; O 3.78 0.00 4.12; Si -1.32 -1.89 5.24; Rh 5.41 -1.64 -0.99; O 1.10 3.60 4.41; O -2.03 -3.13 4.48; Si 4.24 1.50 3.71; Rh -1.27 2.15 -5.41; O 2.86 -2.31 4.71; O -3.60 2.07 4.31; Rh 1.43 2.15 -5.40; Rh -2.60 -0.18 -5.41; Si 3.32 -3.47 3.67; Si 0.19 2.70 5.40; Rh -1.26 -2.51 -5.38; Rh 2.78 -0.18 -5.40; Rh -5.26 2.92 -1.13; Rh 1.43 -2.51 -5.40; Rh -5.30 1.34 -3.23; Si 3.36 -0.91 5.38; Si 5.54 -2.73 1.77; O -2.51 -1.06 5.96; O 2.16 -0.23 6.22; O -6.28 2.49 0.58; O -0.33 -2.39 6.41; O 1.17 2.17 6.55; Rh -3.96 2.16 -5.45; O -0.98 3.56 6.10; O -5.16 0.09 5.03; Si -4.47 1.45 5.53; Rh 4.13 -2.50 -5.43; Rh -5.27 -0.17 -5.43; Si 1.97 0.99 7.29; O 7.01 -2.24 2.20; Rh 5.47 -0.18 -5.41; O -3.49 1.20 6.78; Rh -1.25 0.59 -7.61; Si -2.70 -0.13 7.27; Rh 1.43 0.59 -7.60; Rh 0.08 -1.74 -7.60; O -1.22 0.20 7.81; Si 0.60 -3.50 7.10; O 4.63 -1.11 6.36; Rh 0.09 2.91 -7.61; Rh -2.60 -1.74 -7.60; Rh 2.77 -1.75 -7.60; O 1.83 -2.78 7.83; O -5.61 2.50 5.93; Rh -2.60 2.92 -7.62; Rh -3.94 0.58 -7.61; O 3.41 1.52 7.75; Rh 4.11 0.58 -7.60; O 1.17 0.54 8.62; Rh -1.27 -4.07 -7.60; Rh -6.63 2.15 -5.44; Si 7.87 -2.03 3.55; Rh 6.80 -2.51 -5.37; Si -0.32 0.24 9.14; O -3.53 -0.77 8.49; Si 5.38 -2.28 7.18; O -0.19 -4.39 8.17; Rh 5.47 -1.74 -7.60; Rh -5.30 2.91 -7.62; O 4.39 -2.87 8.30; Si 2.95 -2.92 8.99; Rh 0.09 1.35 -9.81; Rh 1.44 -0.98 -9.78; Rh -1.26 -0.98 -9.81; O -0.20 -1.15 10.02; Rh -6.64 0.58 -7.61; Si 4.36 1.73 9.04; Rh -2.60 1.35 -9.80; Rh 2.78 1.35 -9.79; O 0.97 3.30 9.68; O -1.04 1.30 10.18; Rh 0.08 -3.29 -9.83; O 2.78 -1.64 10.02; Rh -1.26 3.68 -9.80; O 6.68 -1.77 7.96; Rh 1.43 3.67 -9.81; Rh -3.95 -0.98 -9.82; Rh -2.61 -3.31 -9.78; Rh 4.11 -0.99 -9.81; Rh 2.76 -3.31 -9.79; O -1.48 -3.48 10.25; O -3.82 2.73 9.88; O 4.15 0.53 10.15; Rh -5.29 1.34 -9.81; O -5.41 0.76 9.81; Rh 1.33 -1.61 11.49; Rh 0.03 0.80 11.87; Rh -1.37 -1.55 11.75; Rh 0.11 -0.19 -12.02; Rh 2.72 0.74 11.75; Rh -2.66 0.73 11.76; Rh 1.31 3.07 11.67; Si 7.85 -2.23 9.00; Rh -1.24 2.14 -11.96; Rh -2.59 -0.21 -11.96; Rh -1.34 3.07 11.78; Rh 2.77 -0.21 -11.95; Rh 1.42 2.14 -12.03; Rh -1.25 -2.51 -12.01; Rh 1.39 -2.52 -12.01; Rh -0.06 -3.94 11.77; Rh 3.99 -1.66 11.75; Rh -3.96 2.14 -11.96; Rh -4.06 2.99 11.80; Rh -3.94 -2.51 -12.02; Rh 5.37 0.71 11.77; Rh 4.10 -2.53 -12.04; Rh -5.41 0.76 11.76; Rh -5.29 -0.18 -12.03; Rh 6.65 -1.59 11.79; Rh -6.67 2.13 -12.02; Rh 6.79 -2.53 -11.95"}, "run_times": ["relaxations with the learned potential PET-MAD, which propose the guest's sites, 4 runs (108 to 160 atoms): 64 to 1,030 s each on 16 vCPUs (AMD EPYC).", "r²SCAN relaxation, 4 runs (108 to 109 atoms): 141 to 276 s each on 8 vCPUs (AMD EPYC).", "r²SCAN single point, with a search for lower electronic states, in the DFT code, 4 runs (108 to 161 atoms): 40 to 138 s each on one H100.", "r²SCAN single point, with a search for lower electronic states, in the DFT code, 9 runs (108 to 161 atoms): 40 to 115 s each on one H200.", "PBEsol stresses of the perfect crystal, for its lattice, in the DFT code (1 atoms): 6 s on 16 vCPUs (AMD EPYC).", "PBEsol single point, with a search for lower electronic states, in the DFT code, 6 runs (108 to 161 atoms): 24 to 42 s each on one H200.", "RPBE stresses of the perfect crystal, for its lattice, in the DFT code (1 atoms): 5 s on 16 vCPUs (AMD EPYC).", "RPBE single point, with a search for lower electronic states, in the DFT code, 3 runs (109 to 161 atoms): 27 to 50 s each on one H200.", "RPBE single point, with a search for lower electronic states, in the DFT code, 4 runs (108 to 161 atoms): 22 to 65 s each on one H100.", "r²SCAN relaxation, 6 runs (160 to 161 atoms): 19 to 59 s each on one H100.", "r²SCAN relaxation, 13 runs (160 to 161 atoms): 15 to 58 s each on one H200.", "r²SCAN relaxation, in which at least one calculation stopped for want of memory: 681 s on 16 vCPUs (AMD EPYC).", "r²SCAN relaxation (159 atoms): 2,598 s on 32 vCPUs (Intel Xeon).", "r²SCAN single point, with a search for lower electronic states, in the DFT code (161 atoms): 1,189 s on 32 vCPUs (AMD EPYC).", "PBEsol single point, with a search for lower electronic states, in the DFT code (161 atoms): 45 s on one H100."]}